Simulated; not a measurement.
{"step": "H2O* → OH* + H*", "covered_by": "I*, 7 in the cell, or 6.2 a nm²", "face": "Mo(110)", "about": "Part of a network of reactions for the thermal atomic layer deposition of Mo on itself. The slab was cut from the crystal at rev-vdW-DF2's lattice (a = 3.149 Å), and is 6.7 Å thick, with its lowest 50% of atoms held. In rev-vdW-DF2's tests of this slab with Cl, CO and an adatom, a finer k-mesh than the energies' moved an energy of adsorption by up to 0.03 eV (1.5%), a wider cell (where the site was the same) by 0.02 eV (0.8%), and more held layers by 0.02 eV (0.9%), where the percentages are of those energies' mean size. ", "method": "Plane-wave PAW DFT in our DFT code. rev-vdW-DF2 made the structures and vibrations, from starts that learned potentials proposed, and r²SCAN+rVV10, optB88-vdW and RPBE are single points on those structures. optB88-vdW is close kin to rev-vdW-DF2, so their agreement shows little. RPBE has no dispersion, so it binds large fragments too weakly, to the slab and to each other. A star marks what is adsorbed. Energies are electronic, with no zero-point energy unless they say so. PET-MAD ran with D3 dispersion. The slab is Mo64, with its lowest 32 atoms held, in a cell of 1.12 nm² by 22.5 Å, with a dipole correction. Its k-mesh is 2×2 shifted for structures and 3×3 for energies, which are extrapolated from a Gaussian smearing of 0.2 eV. Each energy had a search for lower electronic states. rev-vdW-DF2's also tested for a magnet, and the other methods have spin only where it found one. In a bond or a structure the slab's atoms are marked (s) and the layer's (l), and z is from the slab's highest atom under the layer alone. Atoms count as bonded within 1.22 times the sum of their covalent radii plus 0.1 Å, and hollows of different stacking aren't told apart. Wavenumbers are with the slab held still, so by the reduced mass the stretch of a bond to one of its atoms is too low, by up to about half where that atom is much the lighter. The layer is held still too, so the stretch of a heavy atom's bond to one of its light atoms can be several times too low. The layer's copies are spectators, and whatever the equation names is added to them. Every structure has that same count, which stay whole on the slab but are arranged anew, and its energy is taken against the layer alone, as its own search arranged it, which needn't be the lowest way. What is added can squeeze the spectators into the rest of a small cell, which can cost more than on a wide face at this coverage. Only a metal atom that is added, bare or in a complex, may bond to spectators, and not if one of its ligands is their like. Any other bond to one counts as another species, and so as another step. Whether such a layer would form, or last at a process's temperature, isn't tested here. Each reactant and product is at its lowest found, in a cell of its own with the whole layer.", "the_layer_alone_in_rev-vdW-DF2": {"copies_by_their_bonds": {"I to 3 Mo": 6, "I to 4 Mo": 1}}, "search": "The learned potential PET-MAD began 18 scans and 40 guesses with the bonds half made, tried tops in 112 further arrangements of the spectators, and refined the lowest. DFT tried 2 of its lowest paths, and a lower one may exist. Moves between sites, of the spectators too, are taken to be faster than the step.", "known_errors": ["Against 15 barriers of small molecules on Ru, Rh, Ir and NiAl, derived from measurements (three are those of functionals that match molecular beams, one of them RPBE), the mean absolute error was 0.41 eV (46% of the mean size) in rev-vdW-DF2, 0.50 (55%) in r²SCAN+rVV10, 0.35 (39%) in optB88-vdW and 0.16 (18%) in RPBE. On average rev-vdW-DF2 put the 7 from the gas 0.56 eV (77%) too low, the 5 splittings on the surface 0.29 eV (31%) too low and the 3 recombinations 0.28 eV (22%) too high. In rev-vdW-DF2, 29 differences between them of over 0.2 eV (0.87 on average) were 58% off, and 86% had the right sign. So rev-vdW-DF2 missed our pass mark (0.2 eV and 25%, with differences under 50% off and 85% right in sign). RPBE met it. Trends between faces are barely tested. No measured case had a halogen, a precursor or a large ligand, or was on Mo or a silicide.", "That check is of clean faces. Among spectators only two values were checked, water's binding among O on Ru and CO's barrier to burning among O on Rh (with 0.44 of a layer, against the measured 0.5), and the mean absolute error was 0.18 eV (20% of the mean size) in rev-vdW-DF2, 0.33 (37%) in r²SCAN+rVV10, 0.18 (21%) in optB88-vdW and 0.27 (30%) in RPBE. These are too few for a pass.", "A lower arrangement may exist. A fragment that is no step's reactant has seldom had such a start.", "Of 161 random states and tops on covered faces, a search twice as long from another seed found one lower by over 0.1 eV for 29 (18%), by 1.12 eV at most, and only a higher one for 25. It found one for 1 of the 2 that had none.", "In 14 random cases with no spin in the narrower cells, VASP's r²SCAN+rVV10 gave the saddles' heights over their two ends within 0.008 eV of this program's on average (1.0% of their mean size), and 0.04 eV at worst."], "outcome": "The top is a saddle that was converged on DFT's forces, with a negative curvature along its mode. DFT relaxations from its two sides gave the structures before and after it. Those could stop at 0.05 eV/Å, so either may be a shelf and no true minimum.", "top_above_the_reactants_eV": {"covered": {"rev-vdW-DF2": 0.62, "r²SCAN+rVV10": 0.65, "optB88-vdW": 0.67, "RPBE": 0.75, "range": "0.13 eV, 19% of their mean size (0.05 eV without RPBE)"}, "clean": {"rev-vdW-DF2": 0.37, "r²SCAN+rVV10": 0.37, "optB88-vdW": 0.4, "RPBE": 0.54}}, "top_above_the_free_molecule_eV": {"covered": {"rev-vdW-DF2": 0.12, "r²SCAN+rVV10": 0.05, "optB88-vdW": 0.14, "RPBE": 0.82, "range": "0.77 eV, 273% of their mean size (0.09 eV without RPBE)", "signs": "agree"}, "clean": {"rev-vdW-DF2": -0.31, "r²SCAN+rVV10": -0.43, "optB88-vdW": -0.28, "RPBE": 0.25}}, "top_above_the_products_eV": {"covered": {"rev-vdW-DF2": 1.73, "r²SCAN+rVV10": 1.89, "optB88-vdW": 1.79, "RPBE": 1.65, "range": "0.24 eV, 14% of their mean size (0.16 eV without RPBE)"}, "clean": {"rev-vdW-DF2": 1.81, "r²SCAN+rVV10": 1.95, "optB88-vdW": 1.86, "RPBE": 1.71}}, "reaction_energy_eV": {"covered": {"rev-vdW-DF2": -1.11, "r²SCAN+rVV10": -1.24, "optB88-vdW": -1.12, "RPBE": -0.9, "range": "0.34 eV, 31% of their mean size (0.13 eV without RPBE)", "signs": "agree"}, "clean": {"rev-vdW-DF2": -1.43, "r²SCAN+rVV10": -1.58, "optB88-vdW": -1.45, "RPBE": -1.17}}, "rise_of_the_top_from_the_clean_face_eV": {"rev-vdW-DF2": 0.43, "r²SCAN+rVV10": 0.47, "optB88-vdW": 0.42, "RPBE": 0.57, "range": "0.15 eV, 32% of their mean size (0.05 eV without RPBE)", "signs": "agree"}, "rates": {"about": "By transition-state theory, at kT/h over the highest in free energy of the top and the two sides, with no tunnelling, diffusion or count of equivalent paths. Where two fragments meet, a constant is per site, and is to be multiplied by both coverages. The adsorbate's atoms vibrate harmonically on a rigid slab, with imaginary modes and those under 50 cm⁻¹ raised to that, which understates the entropy of what is loosely bound. They leave out the layer's own vibrations and the entropy of its arrangements.", "°C": [200, 300, 400], "forward": {"rev-vdW-DF2_zero_point_change_to_the_top_eV": -0.18, "rev-vdW-DF2_prefactor_over_the_top_at_300_°C_per_s": "3.0e+12", "log10_rate_constant_per_s": {"rev-vdW-DF2": [7.7, 8.5, 9.1], "r²SCAN+rVV10": [7.4, 8.3, 8.9], "optB88-vdW": [7.2, 8.1, 8.8], "RPBE": [6.3, 7.4, 8.2], "range": [1.4, 1.1, 0.9], "range_without_RPBE": [0.5, 0.4, 0.3]}}, "backward": {"rev-vdW-DF2_zero_point_change_to_the_top_eV": -0.08, "rev-vdW-DF2_prefactor_over_the_top_at_300_°C_per_s": "2.7e+13", "log10_rate_constant_per_s": {"rev-vdW-DF2": [-4.2, -1.1, 1.2], "r²SCAN+rVV10": [-5.9, -2.5, 0.0], "optB88-vdW": [-4.8, -1.6, 0.7], "RPBE": [-3.4, -0.4, 1.8], "range": [2.5, 2.1, 1.8], "range_without_RPBE": [1.7, 1.4, 1.2]}}, "from_the_gas": {"about": "Of an ideal gas that is trapped at every collision, and then either leaves or takes this step, on 15 sites a nm². It assumes a free way to where the path begins, which may be a ready hole in the layer, so the real chance may be orders of magnitude lower.", "collisions_per_site_and_s_at_10_Pa": [19000.0, 17000.0, 16000.0], "log10_chance_per_collision_if_the_way_in_is_free": {"rev-vdW-DF2": [-3.1, -3.1, -3.0], "r²SCAN+rVV10": [-2.4, -2.5, -2.4], "optB88-vdW": [-3.4, -3.2, -3.1], "RPBE": [-10.6, -9.2, -8.2], "range": [8.2, 6.7, 5.8], "range_without_RPBE": [1.0, 0.7, 0.7]}}}, "in_rev-vdW-DF2": {"apart": {"H2O*": "O to 1 Mo", "H*": "H to 3 Mo", "OH*": "O to 3 Mo"}, "along_the_path": {"before": {"eV_against_the_top_on_the_structures_mesh": -0.62, "parting_O1–H2_Å": 0.98, "bonded": "O to 1 Mo"}, "top": {"eV_against_the_top_on_the_structures_mesh": 0.0, "parting_O1–H2_Å": 1.22, "bonded": "O to 2 Mo; H to 1 Mo"}, "after": {"eV_against_the_top_on_the_structures_mesh": -1.41, "parting_O1–H2_Å": 2.24, "bonded": "O to 2 Mo; H to 3 Mo"}}, "at_the_top": {"bonds_to_the_slab_Å": {"O1–Mo(s)": [2.22, 2.44], "H2–Mo(s)": [2.1]}, "own_bonds_Å": {"O1–H2": 1.22, "O1–H3": 0.98}, "bader_charge_e": -0.38, "bader_charges_e": {"O1": -1.14, "H2": 0.2, "H3": 0.56}, "work_function_eV": {"the_layer_alone": 4.12, "with_it": 4.03}, "wavenumbers_cm-1": "1303i 148 186 340 470 618 949 1235 3451", "to_the_nearest_spectators_Å": ["H3–I(l) 3.00", "H3–I(l) 3.07", "H2–I(l) 3.25"], "structure_Å": "O1 0.00 0.00 1.69; H2 0.80 -0.86 1.36; H3 0.23 0.61 2.43; Mo(s) -1.14 0.45 -0.16; Mo(s) 1.63 0.44 -0.07; I(l) -0.24 3.57 2.29; I(l) 3.26 1.07 2.25; I(l) -0.31 -3.79 2.21"}}, "doubts": ["The barrier to getting through the layer from the gas has no estimate here, and may be what limits this step."], "run_times": ["a search for a fragment's layers with the learned potential PET-MAD (74 atoms): 528 s on 16 vCPUs (AMD EPYC).", "anneals by molecular dynamics, and relaxations with a learned potential, and not DFT (71 atoms): 73 s on one shared H100.", "relaxations with a learned potential, and not DFT (71 atoms): 1 s on one shared H100.", "rev-vdW-DF2 relaxation of a slab in our DFT code, 4 runs (71 atoms): 49 to 97 s each on 16 vCPUs (AMD EPYC).", "rev-vdW-DF2 single point on a slab in our DFT code, with a search for lower electronic states, 3 runs (71 to 74 atoms): 50 to 642 s each on 16 vCPUs (AMD EPYC, Intel Xeon).", "a search for a fragment's poses with the learned potential PET-MAD (67 atoms): 46 s on 16 vCPUs (AMD EPYC).", "a search for a step's saddles with the learned potential PET-MAD, 2 runs (67 to 74 atoms): 572 to 1,632 s each on 16 vCPUs (AMD EPYC, Intel Xeon).", "a search for a fragment's poses among spectators with the learned potential PET-MAD (74 atoms): 206 s on 16 vCPUs (Intel Xeon).", "rev-vdW-DF2 search for a saddle and its ends in our DFT code, with the learned potential PET-MAD choosing the steps (74 atoms): 586 s on 16 vCPUs (Intel Xeon).", "r²SCAN+rVV10 single point on a slab in our DFT code, with a search for lower electronic states, 2 runs (71 to 74 atoms): 153 to 235 s each on 16 vCPUs (AMD EPYC, Intel Xeon).", "optB88-vdW single point on a slab in our DFT code, with a search for lower electronic states, 2 runs (71 to 74 atoms): 46 to 57 s each on 16 vCPUs (AMD EPYC).", "RPBE single point on a slab in our DFT code, with a search for lower electronic states, 2 runs (71 to 74 atoms): 42 to 85 s each on 16 vCPUs (AMD EPYC, Intel Xeon).", "rev-vdW-DF2 force constants of an adsorbate by finite differences in our DFT code (74 atoms): 290 s on 16 vCPUs (AMD EPYC)."]}